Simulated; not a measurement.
{"formula": "Cr2OSe", "space_group": "P2_1/m", "property": "electronic permittivity and Born charges", "method": {"name": "HSE06 perturbation theory, with the ions held, on the structure from r²SCAN, in its magnetic order", "program": "dft", "known_error": "In our tests of HSE06 on 15 magnetic insulators, beside four in which it gave no value or didn't finish, the electronic permittivity was typically 6% from the measured one, and no crystal's mean error was much over 10%, except in two compounds of Eu, whose values were 20 and 51% too high."}, "notes": ["The indices and the reflectance, at normal incidence, hold well below the gap and above the vibrations, and the polarisability is by Clausius and Mossotti's relation. A single permittivity is a mean over directions, and the single index and the reflectance follow from the mean electronic permittivity. The principal indices are listed lowest first, and the birefringence is their spread.", "Tensors have x along a and y in the plane of a and b, and a Born tensor is that of the atom at its site's listed position, with a row for each direction of the field. An element's sites are numbered in the structure's order.", "The structure's stability wasn't tested in HSE06.", "The remaining notes are on the crystal's structure and ground state.", "r²SCAN can choose the wrong magnetic order, or give one to a crystal that really has none.", "r²SCAN puts the magnetic metals Cr, Fe and Co too low in energy beside many of their compounds, so this crystal's energy above the hull may be too high."], "caution": "Some of these results are doubtful; see the notes after them.", "structure": {"cell": {"a": 3.355, "b": 6.203, "c": 6.087, "beta": 104.39}, "sites": [["Cr", "2a", 0, 0, 0], ["Cr", "2e", 0.3191, 0.25, 0.5908], ["O", "2e", 0.9178, 0.25, 0.7922], ["Se", "2e", 0.6737, 0.25, 0.2616]], "relaxed_in": "r²SCAN", "starting_structure": "a calculated one from the Open Quantum Materials Database"}, "values": {"electronic_permittivity": 7.95, "refractive_index": 2.82, "principal_refractive_indices": [2.78, 2.79, 2.888], "birefringence": 0.109, "reflectance_below_the_gap": 0.227, "electronic_polarisability_Å3_per_formula_unit": 10.2, "electronic_permittivity_tensor": [[8.25, 0, 0.21], [0, 7.73, 0], [0.21, 0, 7.87]], "born_charges_e": [{"site": "Cr1", "mean": 2.24, "tensor": [[1.68, -0.12, 0.03], [-0.14, 2.65, 0.02], [-0.17, -0.4, 2.39]]}, {"site": "Cr2", "mean": 2.14, "tensor": [[2.66, 0, -0.13], [0, 1.34, 0], [-0.13, 0, 2.4]]}, {"site": "O", "mean": -2.45, "tensor": [[-2.27, 0, 0.03], [0, -2.33, 0], [0.09, 0, -2.75]]}, {"site": "Se", "mean": -1.92, "tensor": [[-2.07, 0, 0.06], [0, -1.66, 0], [0.2, 0, -2.04]]}]}, "ground_state": {"method": "r²SCAN", "program": "dft", "energy_above_hull_meV_per_atom": 166, "magnetic_order": "antiferromagnetic"}, "notes_on_the_results": {"notes": ["Where the gap without exact exchange is narrow or closed, as it is here, HSE06's electronic permittivity can be far off.", "The remaining notes are on the crystal's structure and ground state.", "The crystal's relaxation began in space group Cmcm with 8 atoms in the primitive cell, and didn't keep that symmetry.", "Without a U, the gap in r²SCAN of a compound with moments on an open d shell can be several times too narrow."]}, "run_times": {"this_property": ["HSE06 single point (16 atoms, 36 k-points, spin-polarised): 53 s on 16 vCPUs (Intel Xeon).", "HSE06 DFPT permittivity and Born charges with their ground state (16 atoms, 36 k-points, further k-points of its own for the field's response, spin-polarised): 8.9 min on 32 vCPUs (Intel Xeon).", "Together these used 5.0 vCPU-hours."]}}